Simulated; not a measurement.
{"fragment": "MoOCl4", "formula": "MoOCl4", "covered_by": "O*, 12 in the cell, or 10.7 a nm²", "face": "Mo(110)", "about": "Part of a network of reactions for the thermal atomic layer deposition of Mo on itself. The slab was cut from the crystal at rev-vdW-DF2's lattice (a = 3.149 Å), and is 6.7 Å thick, with its lowest 50% of atoms held. In rev-vdW-DF2's tests of this slab with Cl, CO and an adatom, a finer k-mesh than the energies' moved an energy of adsorption by up to 0.03 eV (1.5%), a wider cell (where the site was the same) by 0.02 eV (0.8%), and more held layers by 0.02 eV (0.9%), where the percentages are of those energies' mean size. ", "method": "Plane-wave PAW DFT in our DFT code. rev-vdW-DF2 made the structures and vibrations, from starts that learned potentials proposed, and r²SCAN+rVV10, optB88-vdW and RPBE are single points on those structures. optB88-vdW is close kin to rev-vdW-DF2, so their agreement shows little. RPBE has no dispersion, so it binds large fragments too weakly, to the slab and to each other. A star marks what is adsorbed. Energies are electronic, with no zero-point energy unless they say so. PET-MAD ran with D3 dispersion. The slab is Mo64, with its lowest 32 atoms held, in a cell of 1.12 nm² by 25 Å, with a dipole correction. Its k-mesh is 2×2 shifted for structures and 3×3 for energies, which are extrapolated from a Gaussian smearing of 0.2 eV. Each energy had a search for lower electronic states. rev-vdW-DF2's also tested for a magnet, and the other methods have spin only where it found one. In a bond or a structure the slab's atoms are marked (s) and the layer's (l), and z is from the slab's highest atom under the layer alone. Atoms count as bonded within 1.22 times the sum of their covalent radii plus 0.1 Å, and hollows of different stacking aren't told apart. Wavenumbers are with the slab held still, so by the reduced mass the stretch of a bond to one of its atoms is too low, by up to about half where that atom is much the lighter. The layer is held still too, so the stretch of a heavy atom's bond to one of its light atoms can be several times too low. The layer's copies are spectators, and whatever the equation names is added to them. Every structure has that same count, which stay whole on the slab but are arranged anew, and its energy is taken against the layer alone, as its own search arranged it, which needn't be the lowest way. What is added can squeeze the spectators into the rest of a small cell, which can cost more than on a wide face at this coverage. Only a metal atom that is added, bare or in a complex, may bond to spectators, and not if one of its ligands is their like. Any other bond to one counts as another species, and so as another step. Whether such a layer would form, or last at a process's temperature, isn't tested here.", "the_layer_alone_in_rev-vdW-DF2": {"copies_by_their_bonds": {"O to 3 Mo": 11, "O to 4 Mo": 1}}, "known_errors": ["Against 9 binding energies of H, O and small molecules on Ru, Rh and Ir, derived from measurements, the mean absolute error was 0.33 eV (29% of the mean size) in rev-vdW-DF2, 0.49 (43%) in r²SCAN+rVV10, 0.33 (29%) in optB88-vdW and 0.29 (25%) in RPBE. In rev-vdW-DF2, all of them were too strong. RPBE's error is mostly that of NH₃ and two alkanes, which it binds too weakly or not at all. In rev-vdW-DF2, 7 differences between them of over 0.2 eV (0.61 on average) were 25% off, and 100% had the right sign. So rev-vdW-DF2 missed our pass mark (0.2 eV and 25%, with differences under 50% off and 85% right in sign). Trends between faces are barely tested. No measured case had a halogen, a precursor or a large ligand, or was on Mo or a compound.", "In all 26 whole reactions that were checked against tabulated enthalpies (of metal halides, carbonyls and RuO₄), all four methods put the way from the gaseous precursor to the film too far uphill, by a mean 1.6 to 1.9 eV a molecule (47% to 57% of the mean size). Their spread doesn't show this error, and how it's shared among the steps is unknown.", "That check is of clean faces. Among spectators only two values were checked, water's binding among O on Ru and CO's barrier to burning among O on Rh (with 0.44 of a layer, against the measured 0.5), and the mean absolute error was 0.18 eV (20% of the mean size) in rev-vdW-DF2, 0.33 (37%) in r²SCAN+rVV10, 0.18 (21%) in optB88-vdW and 0.27 (30%) in RPBE. These are too few for a pass.", "A lower arrangement may exist. A fragment that is no step's reactant has seldom had such a start.", "Of 161 random states and tops on covered faces, a search twice as long from another seed found one lower by over 0.1 eV for 29 (18%), by 1.12 eV at most, and only a higher one for 25. It found one for 1 of the 2 that had none.", "In 14 random cases with no spin in the narrower cells, VASP's r²SCAN+rVV10 gave the saddles' heights over their two ends within 0.008 eV of this program's on average (1.0% of their mean size), and 0.04 eV at worst."], "search": "The learned potential PET-MAD relaxed 56 starts, and then 32 changes to the lowest. The starts brought the free molecule down onto the layer or into a hole in it, or took its poses from the clean face, so a lower form may lie behind a barrier. One more had DFT's state on the clean face, held while the spectators settled. Some were set aside, as it bonded to a spectator (20 starts); one of the slab's atoms left its site (6 starts); it broke up (5 starts); two spectators came within bonding distance (2 starts). Another learned potential relaxed the lowest again. DFT relaxed 5 of the proposed structures.", "reaction": "MoOCl4(g) → MoOCl4*", "its_energy_eV": {"covered": {"rev-vdW-DF2": -2.99, "r²SCAN+rVV10": -3.69, "optB88-vdW": -2.93, "RPBE": -0.52, "range": "3.17 eV, 125% of their mean size (0.76 eV without RPBE)", "signs": "agree"}, "clean": {"rev-vdW-DF2": -6.07, "r²SCAN+rVV10": -6.79, "optB88-vdW": -5.98, "RPBE": -3.88}}, "rise_from_the_clean_face_eV": {"rev-vdW-DF2": 3.09, "r²SCAN+rVV10": 3.1, "optB88-vdW": 3.06, "RPBE": 3.36, "range": "0.30 eV, 10% of their mean size (0.04 eV without RPBE)", "signs": "agree"}, "entrance": "PET-MAD pressed the molecule through the layer onto the slab and lifted it off in several ways, and DFT relaxed only the highest point of the lowest one or two, with the height of its centre held and springs that keep its bonds from stretching far, which can raise it. A point whose layer then moved by over 0.8 Å is passed over, so the easiest way in may be lower. It lay 2.5 Å from the slab, and at -1.63 eV against the free molecule in rev-vdW-DF2. So no clear barrier over the gas was seen, but the potential may hide one further in. The layer moved by up to 0.5 Å in that relaxation, so a point further in may lie higher.", "in_rev-vdW-DF2": {"bonded": "Mo to 2 Mo; Cl to 2 Mo; Cl to 3 Mo; O to 3 Mo", "bonded_on_the_clean_face": "Mo to 4 Mo; Cl to 3 Mo (×2); Cl to 2 Mo; O to 3 Mo", "bonds_to_the_slab_Å": {"Mo1–Mo(s)": [2.56, 3.04], "Cl3–Mo(s)": [2.63, 2.65], "Cl5–Mo(s)": [2.59, 2.75, 2.89], "O6–Mo(s)": [1.99, 2.09, 2.11]}, "own_bonds_Å": {"Mo1–Cl2": 2.24, "Mo1–Cl3": 2.49, "Mo1–Cl4": 2.3, "Mo1–Cl5": 2.53, "Mo1–O6": 2.11}, "bader_charge_e": -1.35, "bader_charges_e": {"Mo1": 1.44, "Cl2": -0.39, "Cl3": -0.46, "Cl4": -0.41, "Cl5": -0.46, "O6": -1.07}, "work_function_eV": {"the_layer_alone": 5.94, "with_it": 6.23}, "moment_of_the_cell_μB": 0.74, "wavenumbers_cm-1": "44 69 71 96 113 122 151 165 180 184 202 222 244 358 398 416 433 608", "to_the_nearest_spectators_Å": ["O6–O(l) 2.71", "Cl3–O(l) 2.83", "Cl5–O(l) 2.89"], "structure_Å": "Mo1 0.00 0.00 2.27; Cl2 1.92 -0.30 3.38; Cl3 -0.69 -2.39 2.12; Cl4 -1.53 0.40 3.94; Cl5 0.11 2.52 2.09; O6 -1.75 -0.10 1.09; Mo(s) 0.57 -1.78 -0.13; Mo(s) -0.28 0.76 -0.16; Mo(s) -2.14 -1.83 0.00; Mo(s) -1.20 3.37 0.02; Mo(s) 1.51 3.41 -0.10; Mo(s) -3.06 0.79 -0.12; O(l) -4.46 -0.13 1.07; O(l) 1.90 -2.69 1.04; O(l) -0.84 5.06 1.10"}, "doubts": ["Some of these results are doubtful; see the notes after them."], "notes_on_the_results": {"doubts": ["MoOCl4* has a pose 0.22 eV lower in rev-vdW-DF2 that counts as broken, though its Mo–Cl distance is only 3.20 Å, so its energy depends on where a bond is taken to end.", "In rev-vdW-DF2 3 of 5 starts of MoOCl4* didn't stay as they were. The lowest of those became MoOCl3* + Cl*, 0.22 eV below the given state, which may be short-lived.", "On PET-MAD 22 of 56 starts of MoOCl4* broke up, so it may split where it reaches the slab, as most of those starts put it in a ready hole in the layer. Its state is only the lowest that stayed whole.", "In rev-vdW-DF2 2 of 4 starts of MoOCl4* on the clean face didn't stay as they were. The lowest of those became MoOCl2* + 2 Cl*, 1.17 eV below the given state, which may be short-lived.", "On PET-MAD 63 of 64 starts of MoOCl4* on the clean face broke up, so it may split as it lands. Its state is only the lowest that stayed whole."]}, "run_times": ["a search for a fragment's layers with the learned potential PET-MAD (89 atoms): 1,288 s on 16 vCPUs (AMD EPYC).", "anneals by molecular dynamics, and relaxations with a learned potential, and not DFT (76 atoms): 125 s on one shared H100.", "relaxations with a learned potential, and not DFT, 2 runs (76 to 82 atoms): 1 to 2 s each on one shared H100.", "rev-vdW-DF2 relaxation of a slab in our DFT code, 10 runs (76 to 82 atoms): 40 to 468 s each on 16 vCPUs (AMD EPYC, Intel Xeon).", "rev-vdW-DF2 single point on a slab in our DFT code, with a search for lower electronic states, 5 runs (76 to 82 atoms): 20 to 410 s each on 16 vCPUs (AMD EPYC).", "a search for a fragment's poses with the learned potential PET-MAD (70 atoms): 375 s on 16 vCPUs (AMD EPYC).", "a search for a fragment's poses among spectators with the learned potential PET-MAD, 2 runs (82 atoms): 477 to 860 s each on 16 vCPUs (AMD EPYC, Intel Xeon).", "a search for spectators' places around a held fragment with the learned potential PET-MAD (82 atoms): 150 s on 16 vCPUs (Intel Xeon).", "r²SCAN+rVV10 single point on a slab in our DFT code, with a search for lower electronic states, 3 runs (76 to 82 atoms): 150 to 374 s each on 16 vCPUs (AMD EPYC).", "optB88-vdW single point on a slab in our DFT code, with a search for lower electronic states, 3 runs (76 to 82 atoms): 68 to 301 s each on 16 vCPUs (AMD EPYC).", "RPBE single point on a slab in our DFT code, with a search for lower electronic states, 3 runs (76 to 82 atoms): 35 to 252 s each on 16 vCPUs (AMD EPYC).", "rev-vdW-DF2 force constants of an adsorbate by finite differences in our DFT code (82 atoms): 742 s on 16 vCPUs (AMD EPYC).", "rev-vdW-DF2 relaxation with a molecule's height held in our DFT code, with the learned potential PET-MAD choosing the steps, 2 runs (82 atoms): 178 to 400 s each on 16 vCPUs (AMD EPYC)."]}